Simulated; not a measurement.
{"formula": "Lu3TlC", "space_group": "Pm-3m", "property": "orbital make-up of the electronic states", "method": {"name": "r²SCAN, with Löwdin's projections of the states", "program": "our DFT code", "known_error": "In our tests on 61 crystals, our DFT code and VASP agreed within 0.05 eV on a centre and 1 point on a share nine times in ten, but another choice of orbitals often changes a share by 10 to 60% of itself, and typically moves a centre by 0.1 eV, or by 0.3 for an early metal's d and 0.7 for a metal's p."}, "notes": ["Our DFT code projects the states on free atoms' orbitals, made orthogonal by Löwdin's method, and our own script averages over energy, so counts and shares are approximate.", "A shell's centre is the mean energy of the middle 80% of its filled states, over all its element's atoms, and its marks are the means around their 10% and 90% points. Its count includes its share of the bonds, so a formally empty shell has one too.", "Energies are from the Fermi level, and states are counted down to −12 eV, or −17 for Lu 5d, Tl 6s, Tl 6p and C 2p. A shell may have gaps between its marks, so its centre is a mean and needn't be a level. Weight in a distant band can pull a mark far out, and the centre too.", "Densities of states are of both spins, and are converged to about 5%, except beside narrow peaks and in dips. Those at the Fermi level are averaged over about 0.1 eV, so beside a steep edge they take in its tail.", "The rest of the states lies in shells that aren't named, such as most elements' outer s, or in no orbital, as between the atoms. Most metals' empty p shells aren't projected on, so their neighbours' counts and shares take in part of that weight.", "The d shell of Lu is wide enough to take in part of the neighbours' states, so its weight in the filled states and at the Fermi level can be too high.", "r²SCAN puts Lu's filled 4f levels too high, so their centre is too shallow.", "These states are calculated without spin–orbit coupling, which would split Lu 4f and Tl 6p."], "values": {"filled_shells": {"Lu 5d": {"electrons_per_atom": 2.0, "centre_eV": null, "lower_mark_eV": null, "upper_mark_eV": -0.7}, "Lu 4f": {"electrons_per_atom": 14.0, "centre_eV": -4.76, "lower_mark_eV": -4.8, "upper_mark_eV": -4.7}, "Tl 6s": {"electrons_per_atom": 1.2, "centre_eV": -6.96, "lower_mark_eV": -7.4, "upper_mark_eV": -5.1}, "Tl 6p": {"electrons_per_atom": 2.6, "centre_eV": -1.6, "lower_mark_eV": -3.8, "upper_mark_eV": -0.7}, "C 2p": {"electrons_per_atom": 3.4, "centre_eV": -2.43, "lower_mark_eV": -4.3, "upper_mark_eV": -1.2}}, "states_at_the_fermi_level_per_eV_per_atom": 0.054, "mean_states_per_eV_per_atom_in_ranges_from_the_fermi_level": {"−1.5 to 0 eV": 0.66, "−0.3 to 0 eV": 0.045, "0 to 0.3 eV": 0.1, "0 to 1.5 eV": 0.32}, "shares_at_the_fermi_level_percent": {"Lu 5d": 85, "Tl 6p": 9, "C 2p": 1, "the rest": 4}, "states_at_the_fermi_level_per_eV_per_atom_of_its_element": {"Lu 5d": 0.076, "Lu 4f": 0.0, "Tl 6s": 0.001, "Tl 6p": 0.023, "C 2p": 0.004}}, "structure": {"cell": {"a": 4.75}, "sites": [["Lu", "3c", 0, 0.5, 0.5], ["Tl", "1a", 0, 0, 0], ["C", "1b", 0.5, 0.5, 0.5]], "relaxed_in": "r²SCAN", "starting_structure": "a calculated one from the Materials Project"}, "ground_state": {"method": "r²SCAN", "program": "our DFT code", "energy_above_hull_meV_per_atom": 0, "magnetic_order": "none"}, "notes_on_the_results": {"notes": ["Part of Lu 5d lies far down, among the s bands, which pull its lower mark down to −8.4 eV, and can pull its centre too, which comes out at −2.51 eV, so neither is given as a value.", "Within 1.5 eV of the Fermi level the density of states, per eV and atom and averaged over about 0.1 eV, is highest (1.24) at −0.85 eV. It stays above half of that from −1.83 to −0.63 eV, which reaches beyond those 1.5 eV. Within 1.5 eV of the Fermi level it is lowest (0.036) at −0.10 eV."]}, "run_times": {"this_property": ["Our DFT code, r²SCAN single point with density of states (5 atoms, 8×8×8 k-mesh, 14×14×14 k-mesh for the density of states): 23 s on 4 vCPUs (AMD EPYC)."]}}